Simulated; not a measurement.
{"formula": "Hf3PdAu2Al3", "space_group": "P-62m", "property": "Bader charges", "method": {"name": "r²SCAN, with Bader's analysis of the density", "program": "our DFT code", "known_error": "In our tests on over 100 crystals, our DFT code's and VASP's mean charges of an element differed by 0.01 e in the median, and by about 0.3 e at most, in perchlorates, where our DFT code's match a calculation with all the electrons."}, "notes": ["A Bader charge is not an oxidation state: in a salt it's usually smaller, and in an alloy it also counts how the atoms share the space.", "Our own script averages the atoms' charges, and gives any maximum of the density on a bond between two like atoms of a non-metal or metalloid to those atoms.", "Electrons between the atoms, as in an electride, count as an atom's unless the density has a maximum there.", "The values leave out spin–orbit coupling."], "structure": {"cell": {"a": 6.716, "c": 4.107}, "sites": [["Hf", "3f", 0.4178, 0, 0], ["Pd", "1a", 0, 0, 0], ["Au", "2d", "1/3", "2/3", 0.5], ["Al", "3g", 0.7575, 0, 0.5]], "relaxed_in": "r²SCAN", "starting_structure": "a calculated one from the Open Quantum Materials Database"}, "values": {"mean_charges_e": {"Hf": 1.72, "Pd": -3.27, "Au": -3.08, "Al": 1.43}, "mean_basin_volumes_Å3": {"Hf": 14.4, "Pd": 29.7, "Au": 30.2, "Al": 9.1}}, "ground_state": {"method": "r²SCAN", "program": "our DFT code", "energy_above_hull_meV_per_atom": 0, "magnetic_order": "none"}, "run_times": {"this_property": ["Our DFT code, r²SCAN single point with Bader charges (9 atoms, 768 k-points): 42 s on 4 vCPUs (AMD EPYC)."]}}